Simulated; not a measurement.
{"formula": "CsAgCl2", "space_group": "Cmcm", "property": "Seebeck coefficient against doping and temperature", "of": {"carriers": "electrons"}, "method": {"name": "Boltzmann equation at a constant relaxation time, on HSE06's bands with spin–orbit coupling, as our own script fitted them to its levels and r²SCAN's", "program": "The DFT code and BoltzTraP2 26.3.1", "known_error": "In our only tests with gaps over 1 eV in r²SCAN, on three oxides and TiCoSb, whose gaps reach 2.2 eV, it fell short of all 14 measured coefficients, typically by a third. Our checks add no k-points between the lines that a note describes, so a value can occasionally be off by several times what they show, above all where many bands cross near an edge, as in a supercell."}, "notes": ["Each mass is that of one parabolic band with as many electrons and the same conductivity or Seebeck coefficient.", "The values without an axis are for grains of all orientations side by side.", "While one sign of carrier conducts, the coefficient depends on how the relaxation time changes with energy, and not on its length. The second set of values has scattering in proportion to the density of states, which in doped crystals missed measurements by more, nearly always falling short, and sometimes had the wrong sign.", "The highest power factor is sought among the dopings of 10¹⁷ to 10²¹ per cm³ that give the coefficient the carriers' own sign, and leave the Fermi level within 0.5 eV of the gap.", "Doping only moves the Fermi level in the static crystal's bands, which is crude at 10²¹ per cm³. Phonon drag and polarons are left out, and whether the crystal can be so doped or so heated isn't calculated.", "The remaining notes are on the crystal's structure and ground state.", "r²SCAN+rVV10 puts Cu's and Ag's filled d levels too high, so such a compound's gap is typically 1 to 2 eV too narrow, and can close."], "caution": "Some of these results are doubtful; see the notes after them.", "values": {"net_doping_per_cm3": [1e+18, 1e+19, 1e+20, 1e+21], "seebeck_coefficient_microvolt_per_K": {"300 K": [-375, -187, -55, null], "600 K": [-464, -270, -104, null], "900 K": [-517, -321, -142, null]}, "seebeck_coefficient_with_scattering_by_density_of_states_microvolt_per_K": {"300 K": [-331, -148, -32, null], "600 K": [-416, -223, -65, null], "900 K": [-466, -270, -95, null]}, "seebeck_coefficient_by_axis_microvolt_per_K": {"a": {"300 K": [-375, -187, -55, null], "600 K": [-465, -270, -105, null], "900 K": [-519, -323, -145, null]}, "b": {"300 K": [-373, -185, -52, null], "600 K": [-460, -265, -97, null], "900 K": [-508, -311, -128, null]}, "c": {"300 K": [-376, -188, -57, null], "600 K": [-468, -273, -108, null], "900 K": [-524, -328, -151, null]}}, "conductivity_over_relaxation_time_1e18_per_ohm_m_s": {"300 K": [0.07, 0.69, 6.5, null], "600 K": [0.067, 0.67, 6.3, null], "900 K": [0.064, 0.64, 6.1, null]}, "conductivity_over_relaxation_time_by_axis_1e18_per_ohm_m_s": {"a": {"300 K": [0.074, 0.73, 6.8, null], "600 K": [0.071, 0.71, 6.7, null], "900 K": [0.068, 0.68, 6.5, null]}, "b": {"300 K": [0.068, 0.68, 6.1, null], "600 K": [0.065, 0.64, 5.8, null], "900 K": [0.06, 0.6, 5.4, null]}, "c": {"300 K": [0.067, 0.67, 6.5, null], "600 K": [0.066, 0.66, 6.4, null], "900 K": [0.065, 0.65, 6.3, null]}}, "fermi_level_above_the_conduction_band_bottom_eV": {"300 K": [-0.05, 0.03, 0.19, null], "600 K": [-0.15, -0.02, 0.17, null], "900 K": [-0.27, -0.09, 0.15, null]}, "conductivity_mass_in_electron_masses": {"300 K": [0.4, 0.41, 0.44, null], "600 K": [0.42, 0.42, 0.45, null], "900 K": [0.44, 0.44, 0.47, null]}, "seebeck_mass_in_electron_masses": {"300 K": [0.4, 0.4, 0.4, null], "600 K": [0.4, 0.4, 0.4, null], "900 K": [0.4, 0.4, 0.41, null]}, "highest_power_factor_over_relaxation_time_1e10_W_per_m_K2_s": {"300 K": 2.6, "600 K": 7.0, "900 K": 12}, "doping_at_that_power_factor_per_cm3": {"300 K": 2e+19, "600 K": 6e+19, "900 K": 1e+20}, "seebeck_coefficient_at_that_power_factor_microvolt_per_K": {"300 K": -137, "600 K": -136, "900 K": -142}, "gap_of_these_bands_eV": 3.77}, "structure": {"cell": {"a": 4.348, "b": 19.109, "c": 5.576}, "sites": [["Cs", "4c", 0, 0.0838, 0.25], ["Ag", "4c", 0, 0.3007, 0.25], ["Cl", "4c", 0, 0.4325, 0.25], ["Cl", "4c", 0, 0.724, 0.25]], "relaxed_in": "r²SCAN+rVV10", "starting_structure": "a measured one from the Crystallography Open Database"}, "ground_state": {"method": "r²SCAN+rVV10", "program": "dft", "energy_above_hull_meV_per_atom": 0, "magnetic_order": "none"}, "notes_on_the_results": {"notes": ["The bands are r²SCAN's, corrected by a fit to HSE06's own levels at 42 k-points. Near the edges the fit misses a point that is left out of it by about 1 meV, on average.", "The bands have a gap of 3.77 eV, against a gap of 2.85 eV in r²SCAN with spin–orbit coupling.", "Within 0.3 eV of their bottom, the conduction bands have minima at Γ (one valley).", "The sums count the calculated bands' states within 1.2 eV of the band edges, with BoltzTraP2's limit on the Fermi function's argument (fd._FD_XMAX) set to 60. For the second set, our script finds the mean squared velocity at each energy in bins of 0.005 meV, on up to eight randomly shifted k-meshes.", "BoltzTraP2 interpolated the bands from 958 k-points that symmetry leaves distinct, and misses further points near the edges by about 1 meV. The crystal's lattice planes lie up to 9.6 Å apart, so each k-point near a band edge was put on a line of 16 across the zone, at right angles to those planes. As a check, the sums were repeated with lines of half as many, and with a Fourier series that is smoother from one line to the next, each time with other random shifts. That changes the given tables of Seebeck coefficients and conductivities by 1% or less, with a coefficient's size taken as at least 86 μV/K and at most 500.", "A null Seebeck coefficient at one doping is where the Fermi level would lie over 0.5 eV beyond the gap, which wasn't calculated."]}, "run_times": {"this_property": ["r²SCAN single point, 2 runs (8 atoms): 7 s (40 k-points) and 11 s (160 k-points) on 4 vCPUs (AMD EPYC).", "r²SCAN single point with band energies, 4 runs (8 atoms, 40 k-points): from 6 s (bands at 10 k-points) to 14 s (bands at 76 k-points) on 4 vCPUs (AMD EPYC), summing to 37 s.", "r²SCAN+SOC single point with band energies, 4 runs (8 atoms, 40 k-points): from 9 s (bands at 12 k-points) to 31 s (bands at 150 k-points) on 16 vCPUs (AMD EPYC), summing to 85 s.", "r²SCAN+SOC single point with band energies (8 atoms, 40 k-points, bands at 6 k-points): 16 s on 4 vCPUs (AMD EPYC).", "Gaussian-process model of a hybrid's correction to the bands, 3 runs: 1 to 2 s each on 4 vCPUs (AMD EPYC), summing to 5 s.", "HSE06+SOC single point with band energies, 2 runs (8 atoms, 36 k-points, light settings): 55 s (bands at 12 k-points) and 78 s (bands at 18 k-points) on 16 vCPUs (AMD EPYC).", "r²SCAN+SOC single point with band energies, 4 runs (8 atoms, 40 k-points): from 29 s (bands at 162 k-points) to 32 s (bands at 161 k-points) on 16 vCPUs (Intel Xeon), summing to 2.1 min.", "BoltzTraP2, band interpolation and Boltzmann transport, 3 runs (8 atoms, 7 bands): from 16 s (508 irreducible k-points) to 22 s (958 irreducible k-points) on 4 vCPUs (AMD EPYC), summing to 59 s.", "BoltzTraP2, band interpolation and search for valleys (8 atoms, 7 bands, 319 irreducible k-points): 4 s on 4 vCPUs (AMD EPYC).", "Together these used 1.7 vCPU-hours."]}}